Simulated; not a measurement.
{"formula": "WOCl3", "space_group": "P4_2/mnm", "property": "electric field gradients and quadrupole couplings", "method": {"name": "r²SCAN+U+rVV10 (U = 3 eV on W)", "program": "dft", "known_error": "In our tests on 74 crystals, none a known magnet or with a U, 83 quadrupole couplings lay typically 10% from the measured ones, but small ones can be far off, and in four salts with nearly degenerate d orbitals Fe's Mössbauer splittings were mostly 1.6 to 3 times too large."}, "notes": ["The gradients are for atoms at rest. Vzz is the tensor's principal value of largest size. A coupling is the size of eQVzz/h, for the isotope's tabulated quadrupole moment Q (Stone, IAEA, INDC(NDS)-0833, 2021). A site's number counts its element's sites in the structure's order.", "Spin–orbit coupling is left out, which can move the gradients at and beside W. In our tests it moved some heavy elements' by next to nothing, and Bi's in Bi₂Se₃ by over half.", "We haven't compared a gradient at W with measurement, so the known error doesn't cover it.", "The gradients are those of the magnetic state, whose order, uneven filling of the orbitals or slight distortion can give a site a gradient or an asymmetry that the structure's symmetry forbids. Where it makes a site's atoms differ, the largest is given. An NQR line leaves out the hyperfine field of that order, which would split it.", "The remaining notes are on the crystal's structure and ground state.", "The magnetic orders were compared without spin–orbit coupling, which is strong on W, and can change which is lowest.", "r²SCAN+U+rVV10 can choose the wrong magnetic order, or give one to a crystal that really has none.", "A U can give moments to a compound with one d electron that really has none, as it does the metal SrVO₃, and VO₂, whose ions really pair."], "caution": "The crystal's structure or ground state is in some doubt; see the notes after the results.", "values": {"sites": {"W": {"Vzz_1e21_V_per_m2": -27.1, "asymmetry": 0.02}, "O": {"Vzz_1e21_V_per_m2": 2.16, "asymmetry": 0.35, "isotope": "17O", "quadrupole_coupling_size_MHz": 1.34, "highest_NQR_line_MHz": 0.393}, "Cl1": {"Vzz_1e21_V_per_m2": -12.2, "asymmetry": 0.5, "Vzz_axis": "along c", "isotope": "35Cl", "quadrupole_coupling_size_MHz": 24.2, "highest_NQR_line_MHz": 12.6}, "Cl2": {"Vzz_1e21_V_per_m2": 13.5, "asymmetry": 0.64, "Vzz_axis": "at right angles to c (towards a neighbouring W)", "isotope": "35Cl", "quadrupole_coupling_size_MHz": 26.7, "highest_NQR_line_MHz": 14.3}}}, "structure": {"cell": {"a": 10.888, "c": 3.736}, "sites": [["W", "4f", 0.1213, 0.1213, 0], ["O", "4g", 0.391, 0.609, 0], ["Cl", "4g", 0.1086, 0.8914, 0], ["Cl", "8i", 0.1122, 0.3306, 0]], "relaxed_in": "r²SCAN+U+rVV10 (U = 3 eV on W)", "starting_structure": "a calculated one from the Materials Project"}, "ground_state": {"method": "r²SCAN+U+rVV10", "program": "dft", "energy_above_hull_meV_per_atom": 0, "magnetic_order": "antiferromagnetic", "kind_of_order_is_decided_in_this_method": false}, "notes_on_the_results": {"notes": ["By Löwdin's projections, Cl1's p orbital along the axis of Vzz holds 1.90 electrons, and the two across it 1.73 each on average; Cl2's p orbital along the axis of Vzz holds 1.61 electrons, and the two across it 1.85 each on average. These counts move charge from anions to cations, so they compare only between sites with like neighbours, and to about 0.03 electron. In our tests such counts followed large changes of a gradient, but not always those of about 10%.", "The remaining notes are on the crystal's structure and ground state.", "The magnetic order is undecided, since the lowest states are too close to rank with confidence.", "The gap depends on the order: in r²SCAN+U+rVV10 and on the same k-points, another state, with a net moment of 1.0 μB per formula unit, has a gap that is 0.38 eV narrower.", "The electrons with a U may settle in several states, and this is the lowest that a search found in this cell.", "The gap in r²SCAN+U+rVV10 may be too narrow, but a U on Mo or W can also open a gap in a crystal that is really a metal."]}, "run_times": {"this_property": ["r²SCAN+U+rVV10 single point with electric field gradients (20 atoms, 80 k-points, spin-polarised): 28 s on 16 vCPUs (AMD EPYC).", "r²SCAN+U+rVV10 single point (20 atoms, 80 k-points, spin-polarised): 30 s on 16 vCPUs (AMD EPYC).", "Together these used 15 vCPU-minutes."]}}